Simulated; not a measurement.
{"formula": "AuAsO4", "space_group": "I-4", "property": "electronic permittivity and Born charges", "method": {"name": "HSE06 perturbation theory, with the ions held, on the structure from r²SCAN", "program": "dft", "known_error": "In our tests of HSE06 on 19 crystals without moments, the electronic permittivity was typically 2% from the measured one, and at worst 35% too low."}, "notes": ["The indices and the reflectance, at normal incidence, hold well below the gap and above the vibrations, and the polarisability is by Clausius and Mossotti's relation. A single permittivity is a mean over directions, and the single index and the reflectance follow from the mean electronic permittivity. The principal indices are listed lowest first, and the birefringence is their spread.", "Tensors have x along a and y in the plane of a and b, and a Born tensor is that of the atom at its site's listed position, with a row for each direction of the field.", "The structure's stability wasn't tested in HSE06.", "The values leave out spin–orbit coupling.", "The remaining notes are on the crystal's structure and ground state.", "In our tests on compounds of Rh, Ir, Pd, Pt or Au with oxygen or a halogen, the gap in r²SCAN was typically 30 to 50% narrower than HSE06's, which may itself be too wide."], "structure": {"cell": {"a": 6.035, "c": 4.471}, "sites": [["Au", "2a", 0, 0, 0], ["As", "2c", 0, 0.5, 0.25], ["O", "8g", 0.1175, 0.3081, 0.0198]], "relaxed_in": "r²SCAN", "starting_structure": "a calculated one from the Open Quantum Materials Database"}, "values": {"electronic_permittivity": 4.14, "refractive_index": 2.03, "principal_refractive_indices": [1.728, 2.172, 2.172], "birefringence": 0.444, "reflectance_below_the_gap": 0.116, "electronic_polarisability_Å3_per_formula_unit": 9.94, "electronic_permittivity_tensor": [[4.72, 0, 0], [0, 4.72, 0], [0, 0, 2.98]], "born_charges_e": [{"site": "Au", "mean": 2.52, "tensor": [[3.4, -0.53, 0], [0.53, 3.4, 0], [0, 0, 0.75]]}, {"site": "As", "mean": 4.16, "tensor": [[4.53, 1.54, 0], [-1.54, 4.53, 0], [0, 0, 3.43]]}, {"site": "O", "mean": -1.67, "tensor": [[-0.98, -0.33, -0.05], [0.18, -2.98, -0.93], [0.09, -0.46, -1.04]]}]}, "ground_state": {"method": "r²SCAN", "program": "dft", "energy_above_hull_meV_per_atom": 51, "magnetic_order": "none"}, "notes_on_the_results": {"notes": ["The remaining notes are on the crystal's structure and ground state.", "The crystal lies 51 meV per atom above another structure of this formula, one from the Materials Project in space group C2/c."]}, "run_times": {"this_property": ["HSE06 single point (6 atoms, 48 k-points): 13 s on 16 vCPUs (Intel Xeon).", "HSE06 DFPT permittivity and Born charges with their ground state (6 atoms, 48 k-points, further k-points of its own for the field's response): 34 s on 16 vCPUs (Intel Xeon).", "Together these used 13 vCPU-minutes."]}}